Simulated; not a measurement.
{"series": "The resistance that guests add to the Σ3 (112)[1-10] symmetric tilt boundary of Rh (fcc)", "what_changes": "the guest", "about": "These values are gathered from the members' own records, and the series may have further members that aren't given here. A pair of members is compared in the methods that have both. The methods disagree on it if two put it in opposite orders, each by more than any stated margin, and it's otherwise too close to tell if one is within that margin. Signs are counted likewise. A percentage is null where the mean size is within the margin. Agreement between methods doesn't show that they're right.", "quantities": [{"quantity": "the added specific resistance at 1.41 guests per nm², in fΩ m²", "methods_and_checks": [{"for": ["Ag", "Al", "B", "C", "Cl", "Cu", "F", "H", "Mg", "Mo", "N", "O", "P", "Ru", "S", "Si", "Sn", "Ta", "Ti", "W", "Zn"], "about": "Landauer transmission from plane-wave DFT, in r²SCAN, PBEsol and LAK (the meta-GGA of Lebeda, Aschebrock and Kümmel), across one flat, ordered boundary that r²SCAN relaxed from potentials' proposals. The resistance leaves out the perfect crystals' ballistic one. We found no usable measurement of what a known amount of an impurity adds to a boundary's resistance. On elemental metals' clean boundaries this method missed its lab check, as in earlier studies, since real polycrystals resisted up to several times as much. The guests are an ordered array, relaxed from the lowest site that a dilute search found."}, {"for": ["Co", "Mn", "Ni"], "about": "The resistance leaves out the perfect crystals' ballistic one. We found no usable measurement of what a known amount of an impurity adds to a boundary's resistance. On elemental metals' clean boundaries this method missed its lab check, as in earlier studies, since real polycrystals resisted up to several times as much. The guests are an ordered array, relaxed from the lowest site that a dilute search found."}], "members": [{"member": "Ag", "note": "The clean boundary has 0.368 fΩ m² in r²SCAN. In r²SCAN and PBEsol and LAK this cell or the clean one lacks the second, refined self-consistent run, so their difference is less sure.", "r²SCAN": 0.022, "PBEsol": 0.018, "LAK": 0.025}, {"member": "Al", "note": "The clean boundary has 0.368 fΩ m² in r²SCAN. In r²SCAN and PBEsol and LAK this cell or the clean one lacks the second, refined self-consistent run, so their difference is less sure.", "r²SCAN": 0.064, "PBEsol": 0.061, "LAK": 0.066}, {"member": "B", "note": "The clean boundary has 0.368 fΩ m² in r²SCAN. In r²SCAN and PBEsol and LAK this cell or the clean one lacks the second, refined self-consistent run, so their difference is less sure.", "r²SCAN": -0.005, "PBEsol": -0.009, "LAK": -0.001}, {"member": "C", "note": "The clean boundary has 0.368 fΩ m² in r²SCAN. In r²SCAN and PBEsol and LAK this cell or the clean one lacks the second, refined self-consistent run, so their difference is less sure.", "r²SCAN": 0.002, "PBEsol": -0.003, "LAK": 0.006}, {"member": "Cl", "note": "The clean boundary has 0.368 fΩ m² in r²SCAN. In r²SCAN and PBEsol and LAK this cell or the clean one lacks the second, refined self-consistent run, so their difference is less sure.", "r²SCAN": 0.055, "PBEsol": 0.049, "LAK": 0.063}, {"member": "Co", "r²SCAN": 0.03, "PBEsol": 0.017, "LDA": 0.014}, {"member": "Cu", "note": "The clean boundary has 0.368 fΩ m² in r²SCAN. In r²SCAN and PBEsol and LAK this cell or the clean one lacks the second, refined self-consistent run, so their difference is less sure.", "r²SCAN": 0.031, "PBEsol": 0.028, "LAK": 0.033}, {"member": "F", "note": "The clean boundary has 0.367 fΩ m² in r²SCAN. In r²SCAN and PBEsol and LAK this cell or the clean one lacks the second, refined self-consistent run, so their difference is less sure.", "r²SCAN": 0.063, "PBEsol": 0.057, "LAK": 0.066}, {"member": "H", "note": "The clean boundary has 0.368 fΩ m² in r²SCAN. In r²SCAN and PBEsol and LAK this cell or the clean one lacks the second, refined self-consistent run, so their difference is less sure.", "r²SCAN": -0.001, "PBEsol": -0.004, "LAK": 0.0}, {"member": "Mg", "note": "The clean boundary has 0.368 fΩ m² in r²SCAN. In r²SCAN and PBEsol and LAK this cell or the clean one lacks the second, refined self-consistent run, so their difference is less sure.", "r²SCAN": 0.038, "PBEsol": 0.035, "LAK": 0.039}, {"member": "Mn", "r²SCAN": 0.055, "PBEsol": 0.039, "LDA": 0.036}, {"member": "Mo", "note": "The clean boundary has 0.368 fΩ m² in r²SCAN. In r²SCAN and PBEsol and LAK this cell or the clean one lacks the second, refined self-consistent run, so their difference is less sure.", "r²SCAN": 0.033, "PBEsol": 0.032, "LAK": 0.034}, {"member": "N", "note": "The clean boundary has 0.368 fΩ m² in r²SCAN. In r²SCAN and PBEsol and LAK this cell or the clean one lacks the second, refined self-consistent run, so their difference is less sure.", "r²SCAN": -0.004, "PBEsol": -0.013, "LAK": 0.005}, {"member": "Ni", "r²SCAN": 0.019, "PBEsol": 0.008, "LDA": 0.009}, {"member": "O", "note": "The clean boundary has 0.367 fΩ m² in r²SCAN. The methods differ by more than twofold on what the guest adds, so its size is unsettled. In r²SCAN and PBEsol and LAK this cell or the clean one lacks the second, refined self-consistent run, so their difference is less sure.", "r²SCAN": 0.0, "PBEsol": -0.014, "LAK": 0.013}, {"member": "P", "note": "The clean boundary has 0.368 fΩ m² in r²SCAN. In r²SCAN and PBEsol and LAK this cell or the clean one lacks the second, refined self-consistent run, so their difference is less sure.", "r²SCAN": -0.009, "PBEsol": -0.016, "LAK": -0.003}, {"member": "Ru", "note": "The clean boundary has 0.368 fΩ m² in r²SCAN. In r²SCAN the guest hardly binds to this boundary, if at all, so it wouldn't gather there. Its site lies 2.8 Å from the plane, inside a grain. In r²SCAN and PBEsol and LAK this cell or the clean one lacks the second, refined self-consistent run, so their difference is less sure.", "r²SCAN": 0.013, "PBEsol": 0.012, "LAK": 0.012}, {"member": "S", "note": "The clean boundary has 0.368 fΩ m² in r²SCAN. In r²SCAN and PBEsol and LAK this cell or the clean one lacks the second, refined self-consistent run, so their difference is less sure.", "r²SCAN": -0.006, "PBEsol": -0.014, "LAK": 0.002}, {"member": "Si", "note": "The clean boundary has 0.368 fΩ m² in r²SCAN. In r²SCAN and PBEsol and LAK this cell or the clean one lacks the second, refined self-consistent run, so their difference is less sure.", "r²SCAN": 0.062, "PBEsol": 0.058, "LAK": 0.066}, {"member": "Sn", "note": "The clean boundary has 0.368 fΩ m² in r²SCAN. In r²SCAN and PBEsol and LAK this cell or the clean one lacks the second, refined self-consistent run, so their difference is less sure.", "r²SCAN": 0.039, "PBEsol": 0.037, "LAK": 0.043}, {"member": "Ta", "note": "The clean boundary has 0.368 fΩ m² in r²SCAN. In r²SCAN and PBEsol and LAK this cell or the clean one lacks the second, refined self-consistent run, so their difference is less sure.", "r²SCAN": 0.04, "PBEsol": 0.039, "LAK": 0.041}, {"member": "Ti", "note": "The clean boundary has 0.368 fΩ m² in r²SCAN. In r²SCAN and PBEsol and LAK this cell or the clean one lacks the second, refined self-consistent run, so their difference is less sure.", "r²SCAN": 0.044, "PBEsol": 0.043, "LAK": 0.044}, {"member": "W", "note": "The clean boundary has 0.368 fΩ m² in r²SCAN. In r²SCAN and PBEsol and LAK this cell or the clean one lacks the second, refined self-consistent run, so their difference is less sure.", "r²SCAN": 0.035, "PBEsol": 0.034, "LAK": 0.036}, {"member": "Zn", "note": "The clean boundary has 0.368 fΩ m² in r²SCAN. In r²SCAN and PBEsol and LAK this cell or the clean one lacks the second, refined self-consistent run, so their difference is less sure.", "r²SCAN": 0.054, "PBEsol": 0.05, "LAK": 0.056}], "agreement": {"margin": 0.011, "PBEsol against r²SCAN": {"on_each_member's_sign": {"agree": 16, "disagree": 0, "too_close_to_tell": 8}, "on_each_pair's_order": {"agree": 193, "disagree": 0, "too_close_to_tell": 83}, "mean_difference": -0.00542, "mean_absolute_difference_as_percent_of_the_mean_size": 18.0, "mean_absolute_difference_in_changes_between_members_as_percent_of_their_mean_size": 16.7}, "LAK against r²SCAN": {"on_each_member's_sign": {"agree": 14, "disagree": 0, "too_close_to_tell": 7}, "on_each_pair's_order": {"agree": 148, "disagree": 0, "too_close_to_tell": 62}, "mean_difference": 0.00362, "mean_absolute_difference_as_percent_of_the_mean_size": 12.6, "mean_absolute_difference_in_changes_between_members_as_percent_of_their_mean_size": 12.6}, "LDA against r²SCAN": {"on_each_member's_sign": {"agree": 2, "disagree": 0, "too_close_to_tell": 1}, "on_each_pair's_order": {"agree": 2, "disagree": 0, "too_close_to_tell": 1}, "mean_difference": -0.015, "mean_absolute_difference_as_percent_of_the_mean_size": 43.3, "mean_absolute_difference_in_changes_between_members_as_percent_of_their_mean_size": 25.0}}}, {"quantity": "the added specific resistance at 2.83 guests per nm², in fΩ m²", "methods_and_checks": [{"for": ["Ag", "Al", "B", "C", "Cl", "Cu", "F", "H", "Mg", "Mo", "N", "O", "P", "Ru", "S", "Si", "Sn", "Ta", "Ti", "W", "Zn"], "about": "Landauer transmission from plane-wave DFT, in r²SCAN, PBEsol and LAK (the meta-GGA of Lebeda, Aschebrock and Kümmel), across one flat, ordered boundary that r²SCAN relaxed from potentials' proposals. The resistance leaves out the perfect crystals' ballistic one. We found no usable measurement of what a known amount of an impurity adds to a boundary's resistance. On elemental metals' clean boundaries this method missed its lab check, as in earlier studies, since real polycrystals resisted up to several times as much. The guests are an ordered array, relaxed from the lowest site that a dilute search found."}, {"for": ["Co", "Mn", "Ni"], "about": "The resistance leaves out the perfect crystals' ballistic one. We found no usable measurement of what a known amount of an impurity adds to a boundary's resistance. On elemental metals' clean boundaries this method missed its lab check, as in earlier studies, since real polycrystals resisted up to several times as much. The guests are an ordered array, relaxed from the lowest site that a dilute search found."}], "members": [{"member": "Ag", "note": "The clean boundary has 0.368 fΩ m² in r²SCAN. In r²SCAN and PBEsol and LAK this cell or the clean one lacks the second, refined self-consistent run, so their difference is less sure.", "r²SCAN": 0.074, "PBEsol": 0.069, "LAK": 0.082}, {"member": "Al", "note": "The clean boundary has 0.368 fΩ m² in r²SCAN. In r²SCAN and PBEsol and LAK this cell or the clean one lacks the second, refined self-consistent run, so their difference is less sure.", "r²SCAN": 0.12, "PBEsol": 0.115, "LAK": 0.122}, {"member": "B", "note": "The clean boundary has 0.368 fΩ m² in r²SCAN. In r²SCAN and PBEsol and LAK this cell or the clean one lacks the second, refined self-consistent run, so their difference is less sure.", "r²SCAN": -0.009, "PBEsol": -0.016, "LAK": 0.0}, {"member": "C", "note": "The clean boundary has 0.368 fΩ m² in r²SCAN. In r²SCAN and PBEsol and LAK this cell or the clean one lacks the second, refined self-consistent run, so their difference is less sure.", "r²SCAN": 0.013, "PBEsol": 0.005, "LAK": 0.023}, {"member": "Cl", "note": "The clean boundary has 0.368 fΩ m² in r²SCAN. In r²SCAN and PBEsol and LAK this cell or the clean one lacks the second, refined self-consistent run, so their difference is less sure.", "r²SCAN": 0.125, "PBEsol": 0.109, "LAK": 0.141}, {"member": "Co", "r²SCAN": 0.063, "PBEsol": 0.04, "LDA": 0.032}, {"member": "Cu", "note": "The clean boundary has 0.368 fΩ m² in r²SCAN. In r²SCAN and PBEsol and LAK this cell or the clean one lacks the second, refined self-consistent run, so their difference is less sure.", "r²SCAN": 0.078, "PBEsol": 0.072, "LAK": 0.081}, {"member": "F", "note": "The clean boundary has 0.367 fΩ m² in r²SCAN. In r²SCAN and PBEsol and LAK this cell or the clean one lacks the second, refined self-consistent run, so their difference is less sure.", "r²SCAN": 0.118, "PBEsol": 0.113, "LAK": 0.123}, {"member": "H", "note": "The clean boundary has 0.368 fΩ m² in r²SCAN. In r²SCAN and PBEsol and LAK this cell or the clean one lacks the second, refined self-consistent run, so their difference is less sure.", "r²SCAN": -0.005, "PBEsol": -0.01, "LAK": 0.0}, {"member": "Mg", "note": "The clean boundary has 0.368 fΩ m² in r²SCAN. In r²SCAN and PBEsol and LAK this cell or the clean one lacks the second, refined self-consistent run, so their difference is less sure.", "r²SCAN": 0.11, "PBEsol": 0.103, "LAK": 0.115}, {"member": "Mn", "r²SCAN": 0.11, "PBEsol": 0.077, "LDA": 0.071}, {"member": "Mo", "note": "The clean boundary has 0.368 fΩ m² in r²SCAN. In r²SCAN and PBEsol and LAK this cell or the clean one lacks the second, refined self-consistent run, so their difference is less sure. In the transmission's longer slab r²SCAN leaves a force of 0.11 eV/Å on a relaxed atom.", "r²SCAN": 0.085, "PBEsol": 0.082, "LAK": 0.088}, {"member": "N", "note": "The clean boundary has 0.368 fΩ m² in r²SCAN. From its start at the searched site the grains slid by 0.5 Å, and neighbours' distances changed by up to 0.6 Å. So the boundary has changed its form, and the added resistance includes that. The methods differ by more than twofold on what the guest adds, so its size is unsettled. In r²SCAN and PBEsol and LAK this cell or the clean one lacks the second, refined self-consistent run, so their difference is less sure.", "r²SCAN": 0.029, "PBEsol": 0.013, "LAK": 0.047}, {"member": "Ni", "r²SCAN": 0.052, "PBEsol": 0.026, "LDA": 0.026}, {"member": "O", "note": "The clean boundary has 0.367 fΩ m² in r²SCAN. From its start at the searched site the grains slid by 0.5 Å, and neighbours' distances changed by up to 0.6 Å. So the boundary has changed its form, and the added resistance includes that. The methods differ by more than twofold on what the guest adds, so its size is unsettled. In r²SCAN and PBEsol and LAK this cell or the clean one lacks the second, refined self-consistent run, so their difference is less sure.", "r²SCAN": 0.033, "PBEsol": 0.012, "LAK": 0.055}, {"member": "P", "note": "The clean boundary has 0.368 fΩ m² in r²SCAN. In r²SCAN and PBEsol and LAK this cell or the clean one lacks the second, refined self-consistent run, so their difference is less sure.", "r²SCAN": -0.013, "PBEsol": -0.023, "LAK": -0.002}, {"member": "Ru", "note": "The clean boundary has 0.368 fΩ m² in r²SCAN. In r²SCAN the guest hardly binds to this boundary, if at all, so it wouldn't gather there. Its site lies 2.8 Å from the plane, inside a grain. In r²SCAN and PBEsol and LAK this cell or the clean one lacks the second, refined self-consistent run, so their difference is less sure.", "r²SCAN": 0.031, "PBEsol": 0.027, "LAK": 0.033}, {"member": "S", "note": "The clean boundary has 0.368 fΩ m² in r²SCAN. The methods differ by more than twofold on what the guest adds, so its size is unsettled. In r²SCAN and PBEsol and LAK this cell or the clean one lacks the second, refined self-consistent run, so their difference is less sure.", "r²SCAN": 0.0, "PBEsol": -0.012, "LAK": 0.014}, {"member": "Si", "note": "The clean boundary has 0.368 fΩ m² in r²SCAN. In r²SCAN and PBEsol and LAK this cell or the clean one lacks the second, refined self-consistent run, so their difference is less sure.", "r²SCAN": 0.109, "PBEsol": 0.101, "LAK": 0.114}, {"member": "Sn", "note": "The clean boundary has 0.368 fΩ m² in r²SCAN. In r²SCAN and PBEsol and LAK this cell or the clean one lacks the second, refined self-consistent run, so their difference is less sure.", "r²SCAN": 0.126, "PBEsol": 0.116, "LAK": 0.135}, {"member": "Ta", "note": "The clean boundary has 0.368 fΩ m² in r²SCAN. In r²SCAN and PBEsol and LAK this cell or the clean one lacks the second, refined self-consistent run, so their difference is less sure. In the transmission's longer slab r²SCAN leaves a force of 0.10 eV/Å on a relaxed atom.", "r²SCAN": 0.09, "PBEsol": 0.087, "LAK": 0.093}, {"member": "Ti", "note": "The clean boundary has 0.368 fΩ m² in r²SCAN. In r²SCAN and PBEsol and LAK this cell or the clean one lacks the second, refined self-consistent run, so their difference is less sure.", "r²SCAN": 0.089, "PBEsol": 0.087, "LAK": 0.09}, {"member": "W", "note": "The clean boundary has 0.368 fΩ m² in r²SCAN. In r²SCAN and PBEsol and LAK this cell or the clean one lacks the second, refined self-consistent run, so their difference is less sure. In the transmission's longer slab r²SCAN leaves a force of 0.11 eV/Å on a relaxed atom.", "r²SCAN": 0.092, "PBEsol": 0.088, "LAK": 0.096}, {"member": "Zn", "note": "The clean boundary has 0.368 fΩ m² in r²SCAN. In r²SCAN and PBEsol and LAK this cell or the clean one lacks the second, refined self-consistent run, so their difference is less sure.", "r²SCAN": 0.114, "PBEsol": 0.109, "LAK": 0.115}], "agreement": {"margin": 0.011, "PBEsol against r²SCAN": {"on_each_member's_sign": {"agree": 20, "disagree": 0, "too_close_to_tell": 4}, "on_each_pair's_order": {"agree": 222, "disagree": 0, "too_close_to_tell": 54}, "mean_difference": -0.0102, "mean_absolute_difference_as_percent_of_the_mean_size": 14.5, "mean_absolute_difference_in_changes_between_members_as_percent_of_their_mean_size": 15.8}, "LAK against r²SCAN": {"on_each_member's_sign": {"agree": 17, "disagree": 0, "too_close_to_tell": 4}, "on_each_pair's_order": {"agree": 172, "disagree": 0, "too_close_to_tell": 38}, "mean_difference": 0.00743, "mean_absolute_difference_as_percent_of_the_mean_size": 10.7, "mean_absolute_difference_in_changes_between_members_as_percent_of_their_mean_size": 11.5}, "LDA against r²SCAN": {"on_each_member's_sign": {"agree": 3, "disagree": 0}, "on_each_pair's_order": {"agree": 2, "disagree": 0, "too_close_to_tell": 1}, "mean_difference": -0.032, "mean_absolute_difference_as_percent_of_the_mean_size": 42.7, "mean_absolute_difference_in_changes_between_members_as_percent_of_their_mean_size": 22.4}}}, {"quantity": "the added specific resistance at 5.65 guests per nm², in fΩ m²", "methods_and_checks": [{"for": ["Ag", "Al", "B", "C", "Cl", "Cu", "F", "H", "Mg", "Mo", "N", "O", "P", "Ru", "S", "Si", "Sn", "Ta", "Ti", "W", "Zn"], "about": "Landauer transmission from plane-wave DFT, in r²SCAN, PBEsol and LAK (the meta-GGA of Lebeda, Aschebrock and Kümmel), across one flat, ordered boundary that r²SCAN relaxed from potentials' proposals. The resistance leaves out the perfect crystals' ballistic one. We found no usable measurement of what a known amount of an impurity adds to a boundary's resistance. On elemental metals' clean boundaries this method missed its lab check, as in earlier studies, since real polycrystals resisted up to several times as much. The guests are an ordered array, relaxed from the lowest site that a dilute search found."}, {"for": ["Co", "Mn", "Ni"], "about": "The resistance leaves out the perfect crystals' ballistic one. We found no usable measurement of what a known amount of an impurity adds to a boundary's resistance. On elemental metals' clean boundaries this method missed its lab check, as in earlier studies, since real polycrystals resisted up to several times as much. The guests are an ordered array, relaxed from the lowest site that a dilute search found."}], "members": [{"member": "Ag", "note": "The clean boundary has 0.368 fΩ m² in r²SCAN. From its start at the searched site the grains slid by 0.4 Å, and neighbours' distances changed by up to 0.3 Å. So the boundary has changed its form, and the added resistance includes that. In r²SCAN and PBEsol and LAK this cell or the clean one lacks the second, refined self-consistent run, so their difference is less sure.", "r²SCAN": 0.175, "PBEsol": 0.163, "LAK": 0.189}, {"member": "Al", "note": "The clean boundary has 0.368 fΩ m² in r²SCAN. In r²SCAN and PBEsol and LAK this cell or the clean one lacks the second, refined self-consistent run, so their difference is less sure.", "r²SCAN": 0.218, "PBEsol": 0.199, "LAK": 0.234}, {"member": "B", "note": "The clean boundary has 0.368 fΩ m² in r²SCAN. The methods differ by more than twofold on what the guest adds, so its size is unsettled. In r²SCAN and PBEsol and LAK this cell or the clean one lacks the second, refined self-consistent run, so their difference is less sure.", "r²SCAN": 0.014, "PBEsol": 0.005, "LAK": 0.026}, {"member": "C", "note": "The clean boundary has 0.368 fΩ m² in r²SCAN. From its start at the searched site the grains slid by 0.5 Å, and neighbours' distances changed by up to 0.4 Å. So the boundary has changed its form, and the added resistance includes that. The methods differ by more than twofold on what the guest adds, so its size is unsettled. In r²SCAN and PBEsol and LAK this cell or the clean one lacks the second, refined self-consistent run, so their difference is less sure.", "r²SCAN": 0.036, "PBEsol": 0.018, "LAK": 0.059}, {"member": "Cl", "note": "The clean boundary has 0.368 fΩ m² in r²SCAN. In r²SCAN and PBEsol and LAK this cell or the clean one lacks the second, refined self-consistent run, so their difference is less sure.", "r²SCAN": 0.243, "PBEsol": 0.207, "LAK": 0.28}, {"member": "Co", "r²SCAN": 0.113, "PBEsol": 0.03, "LDA": 0.018}, {"member": "Cu", "note": "The clean boundary has 0.368 fΩ m² in r²SCAN. In r²SCAN and PBEsol and LAK this cell or the clean one lacks the second, refined self-consistent run, so their difference is less sure.", "r²SCAN": 0.085, "PBEsol": 0.079, "LAK": 0.093}, {"member": "F", "note": "The clean boundary has 0.367 fΩ m² in r²SCAN. In r²SCAN and PBEsol and LAK this cell or the clean one lacks the second, refined self-consistent run, so their difference is less sure.", "r²SCAN": 0.26, "PBEsol": 0.241, "LAK": 0.274}, {"member": "H", "note": "The clean boundary has 0.368 fΩ m² in r²SCAN. In r²SCAN and PBEsol and LAK this cell or the clean one lacks the second, refined self-consistent run, so their difference is less sure.", "r²SCAN": -0.01, "PBEsol": -0.017, "LAK": -0.002}, {"member": "Mg", "note": "The clean boundary has 0.368 fΩ m² in r²SCAN. From its start at the searched site the grains slid by 0.4 Å, and neighbours' distances changed by up to 0.3 Å. So the boundary has changed its form, and the added resistance includes that. In r²SCAN and PBEsol and LAK this cell or the clean one lacks the second, refined self-consistent run, so their difference is less sure.", "r²SCAN": 0.243, "PBEsol": 0.231, "LAK": 0.253}, {"member": "Mn", "r²SCAN": 0.222, "PBEsol": 0.157, "LDA": 0.143}, {"member": "Mo", "note": "The clean boundary has 0.368 fΩ m² in r²SCAN. In r²SCAN and PBEsol and LAK this cell or the clean one lacks the second, refined self-consistent run, so their difference is less sure. In the transmission's longer slab r²SCAN leaves a force of 0.11 eV/Å on a relaxed atom.", "r²SCAN": 0.165, "PBEsol": 0.158, "LAK": 0.174}, {"member": "N", "note": "The clean boundary has 0.368 fΩ m² in r²SCAN. From its start at the searched site the grains slid by 0.5 Å, and neighbours' distances changed by up to 0.3 Å. So the boundary has changed its form, and the added resistance includes that. In r²SCAN and PBEsol and LAK this cell or the clean one lacks the second, refined self-consistent run, so their difference is less sure.", "r²SCAN": 0.077, "PBEsol": 0.063, "LAK": 0.093}, {"member": "Ni", "r²SCAN": 0.039, "PBEsol": -0.015, "LDA": -0.013}, {"member": "O", "note": "The clean boundary has 0.367 fΩ m² in r²SCAN. From its start at the searched site the grains slid by 0.8 Å, and neighbours' distances changed by up to 0.4 Å. So the boundary has changed its form, and the added resistance includes that. The methods differ by more than twofold on what the guest adds, so its size is unsettled. In r²SCAN and PBEsol and LAK this cell or the clean one lacks the second, refined self-consistent run, so their difference is less sure.", "r²SCAN": 0.075, "PBEsol": 0.048, "LAK": 0.099}, {"member": "P", "note": "The clean boundary has 0.368 fΩ m² in r²SCAN. In r²SCAN and PBEsol and LAK this cell or the clean one lacks the second, refined self-consistent run, so their difference is less sure.", "r²SCAN": 0.118, "PBEsol": 0.099, "LAK": 0.141}, {"member": "Ru", "note": "The clean boundary has 0.368 fΩ m² in r²SCAN. In r²SCAN the guest hardly binds to this boundary, if at all, so it wouldn't gather there. Its site lies 2.8 Å from the plane, inside a grain. In r²SCAN and PBEsol and LAK this cell or the clean one lacks the second, refined self-consistent run, so their difference is less sure.", "r²SCAN": 0.062, "PBEsol": 0.059, "LAK": 0.066}, {"member": "S", "note": "The clean boundary has 0.368 fΩ m² in r²SCAN. From its start at the searched site the grains slid by 0.6 Å, and neighbours' distances changed by up to 0.6 Å. So the boundary has changed its form, and the added resistance includes that. The methods differ by more than twofold on what the guest adds, so its size is unsettled. In r²SCAN and PBEsol and LAK this cell or the clean one lacks the second, refined self-consistent run, so their difference is less sure.", "r²SCAN": 0.121, "PBEsol": 0.087, "LAK": 0.158}, {"member": "Si", "note": "The clean boundary has 0.368 fΩ m² in r²SCAN. From its start at the searched site the grains slid by 0.4 Å, and neighbours' distances changed by up to 0.4 Å. So the boundary has changed its form, and the added resistance includes that. In r²SCAN and PBEsol and LAK this cell or the clean one lacks the second, refined self-consistent run, so their difference is less sure.", "r²SCAN": 0.213, "PBEsol": 0.197, "LAK": 0.23}, {"member": "Sn", "note": "The clean boundary has 0.368 fΩ m² in r²SCAN. In r²SCAN and PBEsol and LAK this cell or the clean one lacks the second, refined self-consistent run, so their difference is less sure.", "r²SCAN": 0.306, "PBEsol": 0.296, "LAK": 0.317}, {"member": "Ta", "note": "The clean boundary has 0.368 fΩ m² in r²SCAN. In r²SCAN and PBEsol and LAK this cell or the clean one lacks the second, refined self-consistent run, so their difference is less sure. In the transmission's longer slab r²SCAN leaves a force of 0.11 eV/Å on a relaxed atom.", "r²SCAN": 0.213, "PBEsol": 0.206, "LAK": 0.225}, {"member": "Ti", "note": "The clean boundary has 0.368 fΩ m² in r²SCAN. In r²SCAN and PBEsol and LAK this cell or the clean one lacks the second, refined self-consistent run, so their difference is less sure. In the transmission's longer slab r²SCAN leaves a force of 0.11 eV/Å on a relaxed atom.", "r²SCAN": 0.204, "PBEsol": 0.192, "LAK": 0.216}, {"member": "W", "note": "The clean boundary has 0.368 fΩ m² in r²SCAN. In r²SCAN and PBEsol and LAK this cell or the clean one lacks the second, refined self-consistent run, so their difference is less sure. In the transmission's longer slab r²SCAN leaves a force of 0.11 eV/Å on a relaxed atom.", "r²SCAN": 0.189, "PBEsol": 0.181, "LAK": 0.202}, {"member": "Zn", "note": "The clean boundary has 0.368 fΩ m² in r²SCAN. In r²SCAN and PBEsol and LAK this cell or the clean one lacks the second, refined self-consistent run, so their difference is less sure.", "r²SCAN": 0.172, "PBEsol": 0.158, "LAK": 0.185}], "agreement": {"margin": 0.011, "PBEsol against r²SCAN": {"on_each_member's_sign": {"agree": 21, "disagree": 1, "too_close_to_tell": 2}, "on_each_pair's_order": {"agree": 237, "disagree": 7, "too_close_to_tell": 32}, "mean_difference": -0.0213, "mean_absolute_difference_as_percent_of_the_mean_size": 14.3, "mean_absolute_difference_in_changes_between_members_as_percent_of_their_mean_size": 19.3}, "LAK against r²SCAN": {"on_each_member's_sign": {"agree": 20, "disagree": 0, "too_close_to_tell": 1}, "on_each_pair's_order": {"agree": 195, "disagree": 0, "too_close_to_tell": 15}, "mean_difference": 0.0159, "mean_absolute_difference_as_percent_of_the_mean_size": 10.4, "mean_absolute_difference_in_changes_between_members_as_percent_of_their_mean_size": 8.9}, "LDA against r²SCAN": {"on_each_member's_sign": {"agree": 2, "disagree": 1}, "on_each_pair's_order": {"agree": 3, "disagree": 0}, "mean_difference": -0.0753, "mean_absolute_difference_as_percent_of_the_mean_size": 60.4, "mean_absolute_difference_in_changes_between_members_as_percent_of_their_mean_size": 23.5}}}]}